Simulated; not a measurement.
{"formula": "Pb2NpTeO8", "space_group": "P2_1/c", "property": "electric field gradients and quadrupole couplings", "method": {"name": "r²SCAN", "program": "dft", "known_error": "In our tests on 74 crystals, none a known magnet or with a U, 83 quadrupole couplings lay typically 10% from the measured ones, but small ones can be far off, and in four salts with nearly degenerate d orbitals Fe's Mössbauer splittings were mostly 1.6 to 3 times too large."}, "notes": ["The gradients are for atoms at rest. Vzz is the tensor's principal value of largest size. A coupling is the size of eQVzz/h, for the isotope's tabulated quadrupole moment Q (Stone, IAEA, INDC(NDS)-0833, 2021). A site's number counts its element's sites in the structure's order.", "Spin–orbit coupling is left out, which can move the gradients at and beside Pb, Np and Te. In our tests it moved some heavy elements' by next to nothing, and Bi's in Bi₂Se₃ by over half.", "We haven't compared a gradient at Pb with measurement, so the known error doesn't cover it.", "The gradients are those of the magnetic state, whose order, uneven filling of the orbitals or slight distortion can give a site a gradient or an asymmetry that the structure's symmetry forbids. Where it makes a site's atoms differ, the largest is given. An NQR line leaves out the hyperfine field of that order, which would split it.", "The remaining notes are on the crystal's structure and ground state.", "A partly filled 5f shell has several states in r²SCAN, and a calculation can end in one that is up to 0.1 eV per atom above the lowest, with another gap and another ranking of the magnetic orders.", "The ground state's moments on neptunium are the spins alone, without the orbital moments that spin–orbit coupling brings. The real moments on neptunium, and their order, may be quite different, or they may vanish.", "r²SCAN puts the filled 5f levels of neptunium too high and the empty ones too low, so the real gap may be much wider than r²SCAN's, as it was by 1.5 to 2 eV in our tests of three dioxides.", "With spin–orbit coupling a gap in r²SCAN is usually too narrow, so it needn't be nearer the real one than the gap without.", "r²SCAN can choose the wrong magnetic order, or give one to a crystal that really has none."], "caution": "Some of these results are doubtful; see the notes after them.", "structure": {"cell": {"a": 5.754, "b": 7.787, "c": 7.929, "beta": 90.53}, "sites": [["Pb", "4e", 0.4954, 0.1663, 0.687], ["Np", "2a", 0, 0, 0], ["Te", "2c", 0, 0, 0.5], ["O", "4e", 0.1102, 0.0274, 0.7322], ["O", "4e", 0.1297, 0.7312, 0.9959], ["O", "4e", 0.2922, 0.0653, 0.0639], ["O", "4e", 0.2982, 0.0822, 0.4335]], "relaxed_in": "r²SCAN", "starting_structure": "a guess, made by putting other elements into another crystal's structure, and relaxing or resizing it with learned potentials"}, "values": {"sites": {"Pb": {"Vzz_1e21_V_per_m2": -22.5, "asymmetry": 0.99}, "Np": {"Vzz_1e21_V_per_m2": null}, "Te": {"Vzz_1e21_V_per_m2": -9.93, "asymmetry": 0.34}, "O1": {"Vzz_1e21_V_per_m2": 9.63, "asymmetry": 0.31, "Vzz_axis": "towards a neighbouring Te", "isotope": "17O", "quadrupole_coupling_size_MHz": 5.96, "highest_NQR_line_MHz": 1.76}, "O2": {"Vzz_1e21_V_per_m2": 10.0, "asymmetry": 0.31, "Vzz_axis": "towards a neighbouring Te", "isotope": "17O", "quadrupole_coupling_size_MHz": 6.21, "highest_NQR_line_MHz": 1.83}, "O3": {"Vzz_1e21_V_per_m2": 3.39, "asymmetry": 0.16, "Vzz_axis": "towards a neighbouring Np", "isotope": "17O", "quadrupole_coupling_size_MHz": 2.1, "highest_NQR_line_MHz": 0.626}, "O4": {"Vzz_1e21_V_per_m2": 11.4, "asymmetry": 0.4, "Vzz_axis": "towards a neighbouring Te", "isotope": "17O", "quadrupole_coupling_size_MHz": 7.04, "highest_NQR_line_MHz": 2.05}}}, "ground_state": {"method": "r²SCAN", "program": "dft", "energy_above_hull_meV_per_atom": 0, "magnetic_order": "ferromagnetic", "kind_of_order_is_decided_in_this_method": false}, "notes_on_the_results": {"notes": ["In 10²¹ V/m², Vzz comes out as +83.4 (asymmetry 0.08) at Np. That isn't given as a value, since the f shell may be partly filled, and this calculation can't be relied on for which of its orbitals are filled.", "By Löwdin's projections, O1's p orbital along the axis of Vzz holds 1.49 electrons, and the two across it 1.74 each on average; O2's p orbital along the axis of Vzz holds 1.48 electrons, and the two across it 1.74 each on average; O4's p orbital along the axis of Vzz holds 1.48 electrons, and the two across it 1.77 each on average. These counts move charge from anions to cations, so they compare only between sites with like neighbours, and to about 0.03 electron. In our tests such counts followed large changes of a gradient, but not always those of about 10%.", "Where the asymmetry is near 1, Vzz's sign and axis say little.", "The remaining notes are on the crystal's structure and ground state.", "The magnetic order is undecided, since the lowest states are too close to rank with confidence.", "The gap depends on the order: in r²SCAN and on the same k-points, another state, with opposed spins and no net moment, has a gap that is 0.07 eV wider."]}, "run_times": {"this_property": ["r²SCAN single point with electric field gradients (24 atoms, 112 k-points, spin-polarised): 76 s on 16 vCPUs (Intel Xeon).", "r²SCAN single point (24 atoms, 112 k-points, spin-polarised): 60 s on 16 vCPUs (Intel Xeon).", "Together these used 36 vCPU-minutes."]}}